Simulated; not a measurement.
{"formula": "LaCoGe3", "space_group": "I4mm", "property": "sound speeds, the Debye temperature, and rough estimates of the thermal conductivity", "method": {"name": "Christoffel's equation for sound, starting from the crystal as relaxed in AM05", "program": "VASP 6.6.1", "run_in": "AM05", "by_quantity": ["Debye temperature, longitudinal speed of sound, transverse speed of sound: AM05, from the elastic constants"], "in_general": "The elastic constants, from strained cells in the ground state's own method, give the speeds and the Debye temperature. Cahill's model gives the conductivity of a glass, and Slack's formula a rough one for the crystal, with no scattering calculated and the anharmonicity guessed from Poisson's ratio. In our test on 51 measured crystals, with r²SCAN's elastic constants, Slack's was typically off by a factor of 2.6, either way. The ground state's own program gives the stresses. Our own scripts fit the elastic constants to them, and apply the published formulas."}, "values": {"longitudinal_sound_speed_of_a_polycrystal_in_km/s": 4.98, "shear_sound_speed_of_a_polycrystal_in_km/s": 2.84, "Debye_mean_of_the_sound_speeds_in_km/s": 3.16, "highest_sound_speed_in_any_direction_in_km/s": 5.1, "lowest_sound_speed_in_any_direction_in_km/s": 2.73, "acoustic_impedance_of_a_polycrystal_in_MRayl": 38.2, "Debye_temperature_from_the_elastic_constants_in_K": 359, "least_lattice_thermal_conductivity_at_300_K_by_Cahill's_model_in_W/(m_K)": 0.79, "lattice_thermal_conductivity_at_300_K_by_Slack's_formula_in_W/(m_K)": null}, "structure": {"cell": {"a": 4.295, "c": 9.775}, "sites": [["La", "2a", 0, 0, 0], ["Co", "2a", 0, 0, 0.3351], ["Ge", "2a", 0, 0, 0.568], ["Ge", "4b", 0, 0.5, 0.2422]], "relaxed_in": "AM05", "starting_structure": "a measured one from the Crystallography Open Database"}, "notes_on_the_results": {"notes": ["Sound, from the elastic constants by VASP's AM05: in a polycrystal 4.98 km/s lengthwise and 2.84 in shear, from a bulk modulus of 108 GPa, a shear modulus of 62.0 GPa and a density of 7.66 g/cm³. Its acoustic impedance is 38.2 MRayl.", "The three waves' speeds in km/s are 5.10, 2.95 and 2.73 along a; 4.90, 2.73 and 2.73 along c. Over all directions they range from 2.73 to 5.10.", "Debye temperature: 359 K, from a mean speed of 3.16 km/s, which is over the single crystal's directions and weights the slowest waves most.", "Cahill's model gives 0.79 W/(m K) at 300 K for the conductivity that its lattice would have as a glass, which is roughly the least that it could have.", "In AM05 it is a metal, whose electrons carry and scatter heat, so Slack's estimate is left out."]}, "run_times": {"this_calculation": ["The learned potential PET-OMat, finite-difference Hessian to precondition DFT's relaxation, 4 runs (5 atoms): 8 to 9 s each on 4 vCPUs (Intel Xeon), summing to 33 s.", "VASP, AM05 relaxation in a fixed cell for the elastic constants, 4 runs (5 atoms, 16×16×16 k-mesh, 3 steps): 11 to 43 min each on 16 vCPUs, summing to 1.8 h.", "Together these used 29 vCPU-hours."]}}